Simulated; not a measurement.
{"formula": "BaCaBe2(BO3)2F2", "space_group": "P-3c1", "property": "effective masses", "method": {"name": "r²SCAN without spin–orbit coupling or phonons, as the bare bands' conductivity masses, averaged over each edge's carriers at 300 K", "program": "The DFT code and BoltzTraP2 26.3.1", "known_error": "We have no test on bands as narrow as its holes', whose masses depend strongly on the functional, and whose real carriers often hop as small polarons, while in our tests the electrons' masses of 12 semiconductors were 8% off HSE06's."}, "notes": ["A carrier's mass is the harmonic mean over directions.", "The distance to the next band is the least at one k-point, among the states within 0.1 eV of the edge.", "The remaining notes are on the crystal's structure and ground state.", "The gap in r²SCAN is typically 20 to 30% too narrow, by our tests."], "structure": {"cell": {"a": 4.69, "c": 16.041}, "sites": [["Ba", "2a", 0, 0, 0.25], ["Ca", "2b", 0, 0, 0], ["Be", "4d", "1/3", "2/3", 0.1226], ["B", "4d", "1/3", "2/3", 0.4024], ["O", "12g", 0.024, 0.3922, 0.4038], ["F", "4d", "1/3", "2/3", 0.2231]], "relaxed_in": "r²SCAN", "starting_structure": "a calculated one from the Open Quantum Materials Database"}, "values": {"electron_mass_mₑ": 0.59, "electron_masses_by_direction_mₑ": {"in the ab plane": 0.62, "along c": 0.53}, "electron_density_of_states_mass_mₑ": 0.58, "effective_density_of_conduction_states_at_300_K_per_cm3": 1.1e+19, "conduction_bottom_at": "Γ", "distance_to_the_next_conduction_band_eV": 0.44, "hole_mass_mₑ": 3.7, "hole_masses_by_direction_mₑ": {"in the ab plane": 2.5, "along c": 38}, "hole_density_of_states_mass_mₑ": 8.9, "effective_density_of_valence_states_at_300_K_per_cm3": 6.7e+20, "valence_top_at": "M", "distance_to_the_next_valence_band_eV": 0.0}, "ground_state": {"method": "r²SCAN", "program": "dft", "energy_above_hull_meV_per_atom": 0, "magnetic_order": "none"}, "run_times": {"this_property": ["r²SCAN single point with band energies, 6 runs (28 atoms, 36 k-points): from 4 s (bands at 27 k-points) to 39 s (bands at 320 k-points) on 16 vCPUs, summing to 1.8 min.", "BoltzTraP2, band interpolation and Boltzmann transport (28 atoms, 8 bands, 322 irreducible k-points): 11 s on 4 vCPUs (Intel Xeon).", "Together these used 30 vCPU-minutes."]}}